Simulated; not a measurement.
{"formula": "Ni8Pt2Si", "space_group": "C2/m", "property": "relaxed structure and formation energy", "method": {"name": "r²SCAN", "program": "dft", "known_error": "On magnetic metals in our tests, it missed measured formation enthalpies by 0.08 eV per atom and volumes by 2% on average. Its competing phases and elements may have used any of our builds. Put on one zero, their energies agreed within 0.13 meV per atom in nine of ten, but about one magnetic run in fifty ended in another state."}, "notes": ["A learned potential took the relaxation's first steps, and DFT finished it. No distortion of lower symmetry was looked for, except any that an order of spins or orbitals brings, so the crystal may be unstable against one.", "The values with spin–orbit coupling rest on a further run, with no atom moved and the spins started along c. All the others leave it out.", "The hull is built from a list of measured and predicted phases of these elements, in the same method. Most of those were relaxed by a learned potential and then loosely by DFT, which in a few left the potential's cell as it was.", "In our tests the cohesive energies of 22 transition metals missed by 0.4 eV per atom on average, and a compound carries its elements' errors in proportion.", "The states at the Fermi level are averaged over about 0.1 eV.", "A label such as Ni1 counts that element's sites, in the structure's order.", "The formation energy is relative to ferromagnetic fcc Ni, fcc Pt and diamond Si.", "Our list of phases has no other structure of this formula, so none was compared.", "r²SCAN can give a metal moments that are too large, or that the real one lacks, and can choose the wrong order."], "structure": {"cell": {"a": 12.837, "b": 3.609, "c": 5.668, "beta": 106.2}, "sites": [["Ni", "4i", 0.0848, 0, 0.437], ["Ni", "4i", 0.1721, 0, 0.9094], ["Ni", "4i", 0.3697, 0, 0.8303], ["Ni", "4i", 0.4595, 0, 0.2707], ["Pt", "4i", 0.2786, 0, 0.3544], ["Si", "2a", 0, 0, 0]], "relaxed_in": "r²SCAN", "before_relaxation": {"source": "a calculated one from the Alexandria database", "space_group": "C2/m", "cell": {"a": 12.928, "b": 3.65, "c": 5.727, "beta": 106.27}, "sites": [["Ni", "4i", 0.0846, 0, 0.4367], ["Ni", "4i", 0.1729, 0, 0.9077], ["Ni", "4i", 0.3695, 0, 0.8322], ["Ni", "4i", 0.4595, 0, 0.2714], ["Pt", "4i", 0.2779, 0, 0.3559], ["Si", "2a", 0, 0, 0]]}}, "values": {"formation_energy_eV_per_atom": -0.178, "energy_above_hull_meV_per_atom": 45, "cohesive_energy_eV_per_atom": 5.02, "band_gap_eV": 0.0, "states_at_fermi_level_per_eV_per_atom": 0.95, "unenhanced_sommerfeld_coefficient_mJ_per_K2_per_mol_of_atoms": 2.25, "density_g_per_cm3": 11.69, "volume_Å3_per_atom": 11.46, "magnetic_order": "ferromagnetic", "kind_of_order_is_decided_in_this_method": true, "net_moment_μB_per_formula_unit": 4.61, "formation_energy_with_spin_orbit_eV_per_atom": -0.177, "band_gap_with_spin_orbit_eV": 0.0, "states_at_fermi_level_with_spin_orbit_per_eV_per_atom": 0.96, "dimensions_of_bonding": 3, "is_polar": false, "nearest_neighbours_Å": {"Ni–Si": 2.4, "Ni–Ni": 2.42, "Ni–Pt": 2.5}, "neighbours": {"Ni1": "1 Si at 2.41 Å, 8 Ni at 2.43 to 2.62 Å and 3 Pt (2 at 2.56 and 1 at 2.66 Å) [cuboctahedron]", "Ni2": "1 Si at 2.40 Å, 8 Ni at 2.48 to 2.70 Å and 3 Pt (1 at 2.51 and 2 at 2.53 Å) [cuboctahedron]", "Ni3": "7 Ni at 2.42 to 2.70 Å, 2 Si at 2.47 Å and 3 Pt at 2.62 Å [cuboctahedron]", "Ni4": "9 Ni at 2.42 to 2.62 Å, 1 Pt at 2.50 Å and 2 Si at 2.52 Å [cuboctahedron]", "Pt": "10 Ni at 2.50 to 2.66 Å and 2 Pt at 2.68 Å [cuboctahedron]", "Si": "12 Ni at 2.40 to 2.52 Å [cuboctahedron]"}, "shortest_distances_of_other_pairs_Å": {"Pt–Si": 3.58, "Si–Si": 3.61}, "lowest_mixture_of_other_formulas": [{"formula": "Ni3Pt", "space_group": "Pm-3m", "share_of_atoms": 0.646, "formation_energy_eV_per_atom": -0.09, "structure_is_from": "the Materials Project"}, {"formula": "Ni3Si", "space_group": "Pm-3m", "share_of_atoms": 0.323, "formation_energy_eV_per_atom": -0.437, "structure_is_from": "the Materials Project"}, {"formula": "Pt2Si", "space_group": "I4/mmm", "share_of_atoms": 0.03, "formation_energy_eV_per_atom": -0.769, "structure_is_from": "the Materials Project"}], "energy_above_that_mixture_meV_per_atom": 45}, "notes_on_the_results": {"notes": ["The relaxed crystal is itself among the listed phases, one from Alexandria."]}, "run_times": {"relaxation_and_ground_state": ["The learned potential PET-OMat, first guess at the structure, which DFT may not use (11 atoms): 13 s on 4 vCPUs (AMD EPYC).", "r²SCAN single point, 2 runs (11 atoms): 12 s (240 k-points, light settings) and 13 s (80 k-points, spin-polarised) on 4 vCPUs (AMD EPYC).", "r²SCAN single point, 54 runs (spin-polarised): from 7 s (11 atoms, 240 k-points, light settings) to 58 s (22 atoms, 384 k-points) on 16 vCPUs, summing to 17 min.", "r²SCAN relaxation, 5 runs (spin-polarised): from 25 s (11 atoms, 336 k-points, 5 steps) to 41 s (11 atoms, 800 k-points, 4 steps) on 16 vCPUs (AMD EPYC), summing to 3.0 min.", "r²SCAN single point (11 atoms, 240 k-points, spin-polarised, light settings): 73 s on 16 vCPUs (AMD EPYC).", "r²SCAN single point with band energies, 2 runs (11 atoms, 768 k-points, bands at 241 k-points, spin-polarised): 40 to 53 s each on 16 vCPUs (AMD EPYC).", "r²SCAN single point with density of states (11 atoms, 196 k-points, 1,568-point k-mesh for the density of states, spin-polarised): 16 s on 16 vCPUs (AMD EPYC).", "r²SCAN+SOC single point with density of states (11 atoms, 196 k-points, 1,568-point k-mesh for the density of states): 91 s on 16 vCPUs (AMD EPYC).", "Together these used 6.6 vCPU-hours."]}}